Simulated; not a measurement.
{"formula": "B8P4Br6", "space_group": "P-1", "property": "band gap", "method": {"name": "HSE06, without phonons or spin–orbit coupling, but for the values that name the coupling", "program": "dft", "known_error": "In our tests on crystals of molecules or rare-gas atoms, HSE06's gap was 2 to 4.6 eV narrower than our G₀W₀'s and 3.8 narrower than one measured band gap, though 0.3 above one edge of absorption."}, "notes": ["Coordinates of k are in the reciprocal axes of the conventional cell."], "values": {"band_gap_eV": 4.18, "gap_type": "indirect", "valence_top_at": "zone-boundary point k = (0.5, 0, 0)", "conduction_bottom_at": "zone-boundary point k = (0, 0.5, −0.5)", "least_direct_gap_eV": 4.33, "least_direct_gap_at": "zone-boundary point k = (0.5, −0.5, 0.5)", "band_gap_with_spin_orbit_eV": 4.17}, "structure": {"cell": {"a": 7.101, "b": 7.141, "c": 8.511, "alpha": 96.83, "beta": 95.92, "gamma": 95.03}, "sites": [["B", "2i", 0.0379, 0.0583, 0.0887], ["B", "2i", 0.1528, 0.2421, 0.3594], ["B", "2i", 0.1676, 0.0147, 0.2634], ["B", "2i", 0.2415, 0.2021, 0.1757], ["P", "2i", 0.0023, 0.3277, 0.1711], ["P", "2i", 0.0972, 0.9208, 0.7144], ["Br", "2i", 0.2464, 0.3782, 0.5635], ["Br", "2i", 0.2879, 0.8006, 0.3242], ["Br", "2i", 0.471, 0.2819, 0.0922]], "relaxed_in": "r²SCAN+rVV10", "starting_structure": "a calculated one from the Open Quantum Materials Database"}, "ground_state": {"method": "r²SCAN+rVV10", "program": "dft", "energy_above_hull_meV_per_atom": 294, "band_gap_eV": 3.45, "magnetic_order": "none"}, "notes_on_the_results": {"notes": ["The gap with spin–orbit coupling is HSE06's, less the 0.01 eV that the coupling takes from the gap in r²SCAN on this structure."]}, "run_times": {"this_property": ["HSE06 single point with band energies (18 atoms, 18 k-points, bands at 9 k-points): 18 s on 16 vCPUs (AMD EPYC).", "r²SCAN single point (18 atoms, 30 k-points): 14 s on 4 vCPUs (Intel Xeon).", "r²SCAN single point (18 atoms, 112 k-points): 13 s on 16 vCPUs (AMD EPYC).", "r²SCAN single point with band energies, 3 runs (18 atoms, 30 k-points): from 4 s (bands at 15 k-points) to 11 s (bands at 107 k-points) on 16 vCPUs, summing to 23 s.", "r²SCAN+SOC single point with band energies (18 atoms, 30 k-points, with a search for the band edges over many further k-points): 11 s on 16 vCPUs (AMD EPYC).", "Together these used 18 vCPU-minutes.", "Of these, the runs added for a study of the band edges with spin–orbit coupling (methods run: r²SCAN, r²SCAN+SOC) used 13 vCPU-minutes.", "A calculation may also rest on runs that weren't added for it."]}}